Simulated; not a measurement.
{"formula": "PuI2Cl6", "space_group": "C2/c", "property": "orbital make-up of the electronic states", "method": {"name": "r²SCAN+rVV10, with Löwdin's projections of the states", "program": "our DFT code", "known_error": "In our tests on 61 crystals, our DFT code and VASP agreed within 0.05 eV on a centre and 1 point on a share nine times in ten, but another choice of orbitals often changes a share by 10 to 60% of itself, and typically moves a centre by 0.1 eV, or by 0.3 for an early metal's d and 0.7 for a metal's p."}, "notes": ["Our DFT code projects the states on free atoms' orbitals, made orthogonal by Löwdin's method, and our own script averages over energy, so counts and shares are approximate.", "A shell's centre is the mean energy of the middle 80% of its filled states, over all its element's atoms, and its marks are the means around their 10% and 90% points. Its count includes its share of the bonds, so a formally empty shell has one too.", "Energies are from the valence-band top, and states are counted down to −12 eV, or −17 for Pu 6d, I 5p and Cl 3p. A shell may have gaps between its marks, so its centre is a mean and needn't be a level. Weight in a distant band can pull a mark far out, and the centre too.", "In reality the 5f states of Pu are much changed by spin–orbit coupling and by correlation, which are left out, so their figures are only a rough guide.", "The shares of the highest filled and the lowest empty state are means over any states that are degenerate with them. Those within 0.3 eV can differ, since a flatter band nearby can outweigh that state.", "The rest of the states lies in shells that aren't named, such as most elements' outer s, or in no orbital, as between the atoms. Most metals' empty p shells aren't projected on, so their neighbours' counts and shares take in part of that weight.", "The d shell of Pu is wide enough to take in part of the neighbours' states, so its weight in the filled states can be too high.", "These states are calculated without spin–orbit coupling, which would split I 5p.", "The remaining notes are on the crystal's structure and ground state.", "A partly filled 5f shell has several states in r²SCAN, and a calculation can end in one that is up to 0.1 eV per atom above the lowest, with another gap and another ranking of the magnetic orders.", "r²SCAN puts the filled 5f levels of plutonium too high and the empty ones too low, so the real gap may be much wider than r²SCAN's, as it was by 1.5 to 2 eV in our tests of three dioxides.", "r²SCAN+rVV10 can choose the wrong magnetic order, or give one to a crystal that really has none."], "caution": "The crystal's structure or ground state is in some doubt; see the notes after the results.", "values": {"filled_shells": {"Pu 6d": {"electrons_per_atom": 2.1, "centre_eV": null, "lower_mark_eV": null, "upper_mark_eV": -2.3}, "Pu 5f": {"electrons_per_atom": 4.9, "centre_eV": -2.06, "lower_mark_eV": -3.2, "upper_mark_eV": -1.2}, "I 5p": {"electrons_per_atom": 4.7, "centre_eV": -1.58, "lower_mark_eV": -5.3, "upper_mark_eV": -0.2}, "Cl 3p": {"electrons_per_atom": 5.2, "centre_eV": -2.95, "lower_mark_eV": -4.7, "upper_mark_eV": -1.6}}, "shares_within_0.3_eV_of_the_valence_band_top_percent": {"I 5p": 83, "Cl 3p": 14, "Pu 5f": 3, "the rest": 1}, "shares_within_0.3_eV_of_the_conduction_band_bottom_percent": {"Pu 5f": 85, "Cl 3p": 11, "I 5p": 2, "Pu 6d": 1, "the rest": 1}, "shares_of_the_highest_filled_state_percent": {"I 5p": 76, "Cl 3p": 22, "Pu 5f": 1, "the rest": 1}, "shares_of_the_lowest_empty_state_percent": {"Pu 5f": 91, "Cl 3p": 7, "Pu 6d": 1, "the rest": 1}, "other_spins_edge_below_the_valence_band_top_eV": 0.0, "other_spins_edge_above_the_conduction_band_bottom_eV": 1.23, "top_and_bottom_have_opposite_spins": false}, "structure": {"cell": {"a": 14.333, "b": 12.103, "c": 7.688, "beta": 113.37}, "sites": [["Pu", "4e", 0, 0.0776, 0.25], ["I", "8f", 0.1386, 0.4981, 0.4836], ["Cl", "8f", 0.1019, 0.0737, 0.63], ["Cl", "8f", 0.1185, 0.2195, 0.223], ["Cl", "8f", 0.1367, 0.3606, 0.7355]], "relaxed_in": "r²SCAN+rVV10", "starting_structure": "a calculated one from the Alexandria database"}, "ground_state": {"method": "r²SCAN+rVV10", "program": "our DFT code", "energy_above_hull_meV_per_atom": 82, "magnetic_order": "ferromagnetic", "kind_of_order_is_decided_in_this_method": false}, "notes_on_the_results": {"notes": ["Part of Pu 6d lies far down, among the s bands, which pull its lower mark down to −15.4 eV, and can pull its centre too, which comes out at −5.95 eV, so neither is given as a value.", "The remaining notes are on the crystal's structure and ground state.", "The crystal's relaxation moved far from the starting structure.", "The ground state's moments on plutonium are the spins alone, without the orbital moments that spin–orbit coupling brings. The real moments on plutonium, and their order, may be quite different, or they may vanish.", "The magnetic order is undecided, since the lowest states are too close to rank with confidence."]}, "run_times": {"this_property": ["Our DFT code, r²SCAN+rVV10 single point with density of states (18 atoms, 80 k-points, 392-point k-mesh for the density of states, spin-polarised): 5.4 min on 16 vCPUs (Intel Xeon)."]}}